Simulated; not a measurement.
{"formula": "Pd2TeSe2", "space_group": "P2_1/m", "property": "electric field gradients and quadrupole couplings", "method": {"name": "r²SCAN", "program": "dft", "known_error": "In our tests on 74 crystals, 83 quadrupole couplings of various elements lay typically 10% from the measured ones, and within 25% four times in five, though small ones can be far off."}, "notes": ["The gradients are for atoms at rest. Vzz is the tensor's principal value of largest size. A site's number counts its element's sites in the structure's order.", "Spin–orbit coupling is left out, which can move the gradients at and beside Te. In our tests it moved some heavy elements' by next to nothing, and Bi's in Bi₂Se₃ by over half."], "caution": "Some of these results are doubtful; see the notes after them.", "structure": {"cell": {"a": 6.909, "b": 3.949, "c": 8.742, "beta": 109.01}, "sites": [["Pd", "2e", 0.0698, 0.25, 0.399], ["Pd", "2e", 0.7365, 0.25, 0.9918], ["Te", "2e", 0.0049, 0.25, 0.8323], ["Se", "2e", 0.4963, 0.25, 0.1591], ["Se", "2e", 0.7197, 0.25, 0.4495]], "relaxed_in": "r²SCAN", "starting_structure": "a calculated one from the Alexandria database"}, "values": {"sites": {"Pd1": {"Vzz_1e21_V_per_m2": null}, "Pd2": {"Vzz_1e21_V_per_m2": null}, "Te": {"Vzz_1e21_V_per_m2": -12.0, "asymmetry": 0.29}, "Se1": {"Vzz_1e21_V_per_m2": 28.9, "asymmetry": 0.12, "Vzz_axis": "towards a neighbouring Se"}, "Se2": {"Vzz_1e21_V_per_m2": 31.8, "asymmetry": 0.03, "Vzz_axis": "towards a neighbouring Se"}}}, "ground_state": {"method": "r²SCAN", "program": "dft", "energy_above_hull_meV_per_atom": 119, "magnetic_order": "none"}, "notes_on_the_results": {"notes": ["In 10²¹ V/m², Vzz comes out as −2.86 (asymmetry 0.22) at Pd1 and +1.63 (asymmetry 0.42) at Pd2. That isn't given as a value, since it's what is left of large parts that cancel, on which our codes have disagreed.", "By Löwdin's projections, Se1's p orbital along the axis of Vzz holds 1.17 electrons, and the two across it 1.55 each on average; Se2's p orbital along the axis of Vzz holds 1.13 electrons, and the two across it 1.55 each on average. These counts move charge from anions to cations, so they compare only between sites with like neighbours, and to about 0.03 electron. In our tests such counts followed large changes of a gradient, but not always those of about 10%.", "At Te, a coarser mesh of k-points may change the gradient by up to a quarter, or by 0.04 × 10²¹ V/m² where it is small."]}, "run_times": {"this_property": ["r²SCAN single point with electric field gradients, 2 runs (10 atoms): 14 s (840 k-points) and 27 s (1,764 k-points) on 16 vCPUs (AMD EPYC).", "r²SCAN single point (10 atoms, 384 k-points): 18 s on 16 vCPUs (AMD EPYC).", "Together these used 16 vCPU-minutes."]}}